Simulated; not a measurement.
{"formula": "NdB4", "space_group": "P4/mbm", "property": "relaxed structure and ground state", "method": {"name": "r²SCAN+D4", "program": "our DFT code", "in_general": "The crystal is relaxed with density functional theory in our DFT code, a plane-wave PAW code, using r²SCAN+D4, with spin. That is r²SCAN, a meta-GGA functional, with the D4 correction for dispersion forces. DFT starts from a learned potential's guess (PET-MAD or PET-OMat) where that lies near the starting structure, and from the starting structure too where the guess goes far. A few collinear magnetic orders are tried wherever a moment survives, and the relaxation keeps the starting symmetry unless such an order lowers it. All this is at 0 K, for perfectly ordered crystals, without zero-point energy, spin–orbit coupling or a Hubbard U. D4 adds an attraction between pairs of atoms, whose strength goes by their elements, their numbers of neighbours and their estimated charges, and a term for triples. For many elements the pairs' strength can change abruptly with the number of neighbours, which put steps of up to 40 meV per atom in the energies of their measured crystals as we scaled the cells. Such steps turned up with Be, Na, Mg, K, Ca, Cr, Mn, Fe, Co, Ni, Rb, Sr, Tc, Ru, Pd, In, Sn, Cs, Ba, Eu, Re, Os, Tl and Pb, though seldom with some of them. Smaller ones, of up to about 7 meV per atom, also turned up with some of the other elements, most often Mo and W.", "caveats": ["Holding 4f in the core leaves false steps in formation energy. Beyond La's own error against measurement, our sesquioxides in plain r²SCAN are bound too weakly by 0.4 eV for each Pr, 0.25 for Nd and 0.1 for Sm, and too strongly by up to 0.1 for Tb to Er and 0.2 for Tm.", "The steps are smaller in alloys. The energy above competing phases mostly cancels these steps. A frozen 4f shell overstates the lanthanides' contraction. In our r²SCAN tests against measured cells, insulators' volumes were typically 2% too large with Pr or Nd and 1 to 2% too small with Dy to Tm, against 0.5% too large with Y, La or Lu.", "Our PAW files hold the 4f electrons of Nd in the core, as those of a trivalent ion, so its 4f moments and levels are left out unless a method treats that shell by name."]}, "notes": ["Nd is calculated as trivalent, with its 4f electrons held in the core, so their moment and levels are left out. Its PAW file is pslibrary's, regenerated by Quantum ESPRESSO 7.5's atomic code with an added f projector that was set by agreement with VASP.", "Holding 4f in the core leaves false steps in formation energy. Beyond La's own error against measurement, our sesquioxides in plain r²SCAN are bound too weakly by 0.4 eV for each Pr, 0.25 for Nd and 0.1 for Sm, and too strongly by up to 0.1 for Tb to Er and 0.2 for Tm. Gd's and Lu's, with 4f in the valence, are 0.15 and 0.2 too weak on that scale. The steps are smaller in alloys. The energy above competing phases mostly cancels these steps. A frozen 4f shell overstates the lanthanides' contraction. In our r²SCAN tests against measured cells, insulators' volumes were typically 2% too large with Pr or Nd and 1 to 2% too small with Dy to Tm, against 0.5% too large with Y, La or Lu."], "structure": {"cell": {"a": 7.219, "c": 4.107}, "sites": [["Nd", "4g", 0.1824, 0.6824, 0], ["B", "4e", 0, 0, 0.2051], ["B", "4h", 0.4117, 0.9117, 0.5], ["B", "8j", 0.0389, 0.1739, 0.5]], "relaxed_in": "r²SCAN+D4", "starting_structure": "a measured one from the Crystallography Open Database", "before_relaxation": {"space_group": "P4/mbm", "cell": {"a": 7.178, "c": 4.1}, "sites": [["Nd", "4g", 0.1831, 0.6831, 0], ["B", "4e", 0, 0, 0.2053], ["B", "4h", 0.4114, 0.9114, 0.5], ["B", "8j", 0.0392, 0.1749, 0.5]]}}, "values": {"volume_Å3_per_atom": 10.7, "density_g_per_cm3": 5.82, "formation_energy_eV_per_atom": -0.647, "band_gap_eV": 0.0, "magnetic_order_without_4f_moments": "none"}, "measured": ["Measured at an unlisted temperature: a = 7.178 Å and c = 4.100 Å (Journal of Alloys and Compounds 316, 4, 2001; COD 1511491). The relaxed volume is 1.3% larger. In the measured cell, the relaxed fractional coordinates put every atom within 0.01 Å of its measured place."], "notes_on_the_results": {"notes": ["Relaxed NdB₄: space group P4/mbm, 20 atoms in the primitive cell, 10.70 Å³ per atom, 5.82 g/cm³", "Neighbours: Nd has 18 B at 2.77 to 3.11 Å and 5 Nd (1 at 3.73 and 4 at 3.74 Å). B1 has 5 B (1 at 1.68 and 4 at 1.77 Å) and 4 Nd at 2.77 Å. B2 has 3 B (2 at 1.75 and 1 at 1.80 Å) and 6 Nd (4 at 2.92 and 2 at 3.11 Å). B3 has 5 B (1 at 1.75, 2 at 1.77 and 2 at 1.82 Å) and 4 Nd (2 at 2.80 and 2 at 2.88 Å).", "Formation energy: −0.647 eV per atom, from double hcp Nd (space group P6_3/mmc) and α-rhombohedral B (space group R-3m).", "Magnetism: no moments survive from a start with parallel spins. Nd's 4f moment is left out, since its 4f electrons are held in the core.", "Band gap (r²SCAN+D4): none, so it is a metal. Its electrons could fill whole bands, but these overlap the next by at least 0.75 eV. The density of states at the Fermi level, averaged over about 0.1 eV, is 0.09 per eV per atom."]}, "run_times": {"this_calculation": ["The learned potential PET-OMat, first guess at the structure, which DFT may not use (20 atoms): 8 s on 4 vCPUs (AMD EPYC).", "Our DFT code, r²SCAN+D4 single point, 3 runs (20 atoms): from 6 s (160 k-points, light settings) to 10 s (48 k-points, spin-polarised) on 4 vCPUs (AMD EPYC), summing to 25 s.", "Our DFT code, r²SCAN+D4 single point (20 atoms, 400 k-points): 9 s on 16 vCPUs (Intel Xeon).", "Our DFT code, r²SCAN+D4 relaxation (20 atoms, 180 k-points, 5 steps): 5 s on 16 vCPUs (AMD EPYC).", "Our DFT code, r²SCAN+D4 single point with band energies (20 atoms, 216 k-points, bands at 128 k-points): 8 s on 16 vCPUs (AMD EPYC).", "Together these used 8.1 vCPU-minutes."]}}